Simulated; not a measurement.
{"formula": "Ag2Cr3TaS8", "space_group": "R-3m", "property": "relaxed structure and formation energy", "method": {"name": "r²SCAN", "program": "dft", "known_error": "On compounds other than oxides and halides in our tests, it missed measured formation enthalpies by 0.06 eV per atom and volumes by 1.6% on average. Its competing phases and elements may have used any of our builds. Put on one zero, their energies agreed within 0.13 meV per atom in nine of ten, but about one magnetic run in fifty ended in another state."}, "notes": ["The values with spin–orbit coupling rest on a further run, with no atom moved and the spins started along c. All the others leave it out.", "The hull is built from a list of measured and predicted phases of these elements, in the same method. Most of those were relaxed by a learned potential and then loosely by DFT, which in a few left the potential's cell as it was.", "In our tests the cohesive energies of 22 transition metals missed by 0.4 eV per atom on average, and a compound carries its elements' errors in proportion.", "A label such as S1 counts that element's sites, in the structure's order.", "The formation energy is relative to fcc Ag, antiferromagnetic bcc Cr, bcc Ta and orthorhombic S₈.", "The relaxed crystal is itself among the listed phases, one from the Materials Project.", "Its gap is called direct or indirect in the zone of the magnetic cell, which is twice as large as the crystal's primitive cell and folds its bands.", "r²SCAN can choose the wrong magnetic order, or give one to a crystal that really has none."], "caution": "Some of these results are doubtful; see the notes after them.", "values": {"formation_energy_eV_per_atom": -0.886, "energy_above_hull_meV_per_atom": 3, "cohesive_energy_eV_per_atom": 4.3, "band_gap_eV": 0.26, "gap_is_direct": true, "least_direct_gap_eV": 0.26, "density_g_per_cm3": 4.97, "volume_Å3_per_atom": 19.3, "magnetic_order": "antiferromagnetic", "kind_of_order_is_decided_in_this_method": true, "net_moment_μB_per_formula_unit": 0.0, "formation_energy_with_spin_orbit_eV_per_atom": -0.885, "band_gap_with_spin_orbit_eV": 0.24, "dimensions_of_bonding": 3, "is_polar": false, "nearest_neighbours_Å": {"Cr–S": 2.41, "Ag–S": 2.43, "Ta–S": 2.46}, "neighbours": {"Ag": "4 S (1 at 2.43 and 3 at 2.46 Å) [AgS₄ tetrahedron]", "Cr": "6 S (2 at 2.41 and 4 at 2.44 Å) [CrS₆ octahedron, angles 82 to 98°]", "Ta": "6 S at 2.46 Å [TaS₆ octahedron, angles 85 to 95°]", "S1": "3 Cr at 2.41 Å and 1 Ag at 2.43 Å", "S2": "2 Cr at 2.44 Å, 1 Ta at 2.46 Å and 1 Ag at 2.46 Å"}, "shortest_distances_of_other_pairs_Å": {"Cr–Ta": 3.6, "Cr–Cr": 3.65}, "lowest_mixture_of_other_formulas": [{"formula": "AgCrS2", "space_group": "R-3m", "share_of_atoms": 0.571, "formation_energy_eV_per_atom": -0.744, "structure_is_by_analogy": true}, {"formula": "CrTaS4", "space_group": "C2", "share_of_atoms": 0.429, "formation_energy_eV_per_atom": -1.081, "structure_is_by_analogy": true}], "energy_above_that_mixture_meV_per_atom": 3}, "structure": {"cell": {"a": 7.308, "c": 17.527}, "sites": [["Ag", "6c", 0, 0, 0.3724], ["Cr", "9d", 0.5, 0, 0.5], ["Ta", "3a", 0, 0, 0], ["S", "6c", 0, 0, 0.2337], ["S", "18h", 0.151, 0.849, 0.088]], "relaxed_in": "r²SCAN", "before_relaxation": {"source": "a calculated one from the Materials Project", "space_group": "R-3m", "cell": {"a": 7.374, "c": 17.416}, "sites": [["Ag", "6c", 0, 0, 0.3742], ["Cr", "9d", 0.5, 0, 0.5], ["Ta", "3a", 0, 0, 0], ["S", "6c", 0, 0, 0.2331], ["S", "18h", 0.1506, 0.8494, 0.0891]]}}, "notes_on_the_results": {"notes": ["A learned potential took the relaxation's first steps, and DFT finished it. Its relaxation looked for no distortion of lower symmetry, except any that an order of spins or orbitals brings. A separate calculation of its harmonic phonons, in the same method, gave an imaginary mode. That may mean that the crystal would distort at 0 K, but in a metal or a magnet it can also be only an error of that calculation. These values are for the structure as given.", "Through its 4 S, Ag shares corners with 9 Cr and 3 Ta. Through its 6 S, Cr shares edges with 4 Cr and 2 Ta, and corners with 6 Ag. Through its 6 S, Ta shares edges with 6 Cr, and corners with 6 Ag.", "The AgCrS₂ in the mixture lies 14 meV per atom below a measured form, which is in space group R3m (COD 1534298).", "Another structure of this formula, one from the Materials Project in space group Pmna, lies 4 meV per atom below the crystal, which counts as a tie, and has nearly the same volume.", "Spin–orbit coupling changes the gap by at most a third, and on average narrows the direct gaps by under a third of the least one, so the bands are taken not to be inverted by it. Its band edges weren't searched for again with spin–orbit coupling, so its gap with that may be too wide.", "Calculated moments can open a gap as narrow as this crystal's in one that is really a metal, as r²SCAN's do in TaSe₂, though a real gap may also be wider."]}, "run_times": {"relaxation_and_ground_state": ["The learned potential PET-OMat, first guess at the structure, which DFT may not use (14 atoms): 11 s on 4 vCPUs (Intel Xeon).", "r²SCAN single point, 7 runs: from 9 s (14 atoms, 50 k-points, light settings) to 22 s (14 atoms, 5×5×5 k-mesh, spin-polarised) on 4 vCPUs (AMD EPYC), summing to 1.8 min.", "r²SCAN single point, 7 runs (spin-polarised): from 11 s (28 atoms, 25 k-points, light settings) to 27 s (28 atoms, 32 k-points, light settings) on 16 vCPUs, summing to 2.1 min.", "r²SCAN relaxation (14 atoms, 4×4×4 k-mesh, spin-polarised, 6 steps): 13 s on 16 vCPUs (AMD EPYC).", "r²SCAN single point with band energies, 3 runs (28 atoms, spin-polarised): from 14 s (25 k-points, bands at 7 k-points) to 28 s (98 k-points, bands at 35 k-points) on 16 vCPUs (AMD EPYC), summing to 62 s.", "r²SCAN+SOC single point with band energies (28 atoms, 25 k-points, bands at 7 k-points): 2.8 min on 16 vCPUs (AMD EPYC).", "Together these used 1.8 vCPU-hours."]}}